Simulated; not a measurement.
{"formula": "Mn2Co3Zn", "space_group": "Cmmm", "property": "plasma frequency and Fermi velocity", "method": {"name": "r²SCAN", "program": "The DFT code and BoltzTraP2 26.3.1", "known_error": "In our tests on 28 metals, its plasma frequencies missed the measured ones by 13% in the median and were mostly too high, most of all in the magnets Fe and FeSn, at 1.7 and 2.6 times the measured."}, "notes": ["BoltzTraP2 interpolated the bands from 1187 irreducible k-points. The sums over the Fermi surface are at 300 K, without spin–orbit coupling. The plasma frequency is Drude's, unscreened. All electrons are taken to have one mean free path λ, which isn't calculated. Correlations that make electrons heavier are left out.", "These are the figures of the magnetic order that is given, and can change much with that order.", "The remaining notes are on the crystal's structure and ground state.", "r²SCAN puts the magnetic metals Cr, Fe and Co too low in energy beside many of their compounds, so one that has been made can seem unstable, most of all where that element is among its competing phases.", "r²SCAN can give a metal moments that are too large, or that the real one lacks, and can choose the wrong order.", "r²SCAN's large moments on Mn made several metals' volumes over 5% too large in our tests."], "structure": {"cell": {"a": 4.029, "b": 11.984, "c": 2.954}, "sites": [["Mn", "4i", 0, 0.3308, 0], ["Co", "2c", 0.5, 0, 0.5], ["Co", "4j", 0, 0.1639, 0.5], ["Zn", "2a", 0, 0, 0]], "relaxed_in": "r²SCAN", "starting_structure": "a calculated one from the Alexandria database"}, "values": {"plasma_frequency_eV": 4.4, "rms_fermi_velocity_1e5_m_per_s": 3.46, "resistivity_times_mean_free_path_1e-16_ohm_m2": 10.6, "lowest_plasma_frequency_eV": 4.0, "highest_plasma_frequency_eV": 4.92, "resistivity_times_mean_free_path_along_best_axis_1e-16_ohm_m2": 8.04, "resistivity_times_mean_free_path_along_worst_axis_1e-16_ohm_m2": 13.9, "spin_polarisation_of_current_percent": 59}, "ground_state": {"method": "r²SCAN", "program": "dft", "energy_above_hull_meV_per_atom": 100, "magnetic_order": "ferromagnetic"}, "notes_on_the_results": {"notes": ["The plasma frequency is 4.92 eV along a, 4.25 along c and 4.00 along b, with a root mean square of 4.40.", "The resistivity times λ is 8.04 × 10⁻¹⁶ Ω m² along a, 11.5 along c and 13.9 along b, with a harmonic mean of 10.6.", "The mean plasma frequency is 3.92 eV for the majority spin and 2.00 eV for the minority spin, which add in squares. In these sums the two spins have 0.27 and 0.47 states per eV and atom, with root-mean-square velocities of 5.13 and 1.96 × 10⁵ m/s. With one relaxation time, the current's spin polarisation is 59%, in favour of the majority spin."]}, "run_times": {"this_property": ["r²SCAN single point with band energies, 6 runs (6 atoms, 1,188 k-points, spin-polarised): from 10 s (bands at 182 k-points) to 21 s (bands at 320 k-points) on 16 vCPUs (AMD EPYC), summing to 1.7 min.", "BoltzTraP2, band interpolation and Boltzmann transport, 3 runs (6 atoms, 11 bands): from 20 s (182 irreducible k-points) to 33 s (1,187 irreducible k-points) on 4 vCPUs (AMD EPYC), summing to 76 s.", "Together these used 32 vCPU-minutes."]}}